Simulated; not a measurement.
{"formula": "Al4SnSe7", "space_group": "Pc", "property": "point defect", "of": {"defect": "Mg on Al's site", "site": ["Al", "2a", 0.5041, 0.0722, 0.0025]}, "method": {"name": "r²SCAN+rVV10 supercell at one k-point, searched from several starting structures in PBEsol, corrected for its size, and set against HSE06's band edges", "program": "VASP 6.6.1, with our DFT code for the band edges and the permittivity, and pydefect 0.10.1 for the correction", "known_error": "Twenty-four acceptors' levels were 0.26 eV from measured ones on average, and mostly too deep, and localised holes were up to 0.8 eV too deep; formation energies were 0.5 eV off for Schottky and Frenkel pairs, nearly all in halides, and a like calculation of neutral oxygen vacancies was 0.8 eV off."}, "notes": ["The remaining notes are on the crystal's structure and ground state.", "The gap in r²SCAN+rVV10 is typically 20 to 30% too narrow, by our tests."], "caution": "Some of these results are doubtful; see the notes after them.", "values": {"host_band_gap_eV": 3.21, "stable_charges": [1, 0, -1], "transition_levels": [{"charges": "+1/0", "above_valence_band_eV": null, "below_conduction_band_eV": null}, {"charges": "0/-1", "above_valence_band_eV": 0.73, "below_conduction_band_eV": 2.48, "kind": "hole localised at the defect"}], "formation_energy_with_fermi_level_at_valence_band_top_eV": {"+1": 0.91, "0": 1.14, "-1": 1.87}, "formation_energy_with_fermi_level_in_mid_gap_eV": 0.27, "growth_for_these_energies": {"favours_the_defect": "most", "chemical_potentials_from_elements_at_0_K_eV": {"Mg": -2.67, "Al": -1.95}, "in_equilibrium_with": ["solid SnSe from the Materials Project", "solid SnSe₂ from the Materials Project", "solid MgAl₂Se₄ (structure by analogy)"]}, "unpaired_electrons": {"+1": 0, "0": 1, "-1": 0}}, "structure": {"cell": {"a": 7.597, "b": 6.685, "c": 13.022, "beta": 106.45}, "sites": [["Al", "2a", 0, 0.0598, 0], ["Al", "2a", 0.2489, 0.4235, 0.5067], ["Al", "2a", 0.3708, 0.2467, 0.2404], ["Al", "2a", 0.5041, 0.0722, 0.0025], ["Sn", "2a", 0.8457, 0.3657, 0.1917], ["Se", "2a", 0.0914, 0.0582, 0.1922], ["Se", "2a", 0.2144, 0.2437, 0.9266], ["Se", "2a", 0.3669, 0.4165, 0.693], ["Se", "2a", 0.4807, 0.2654, 0.4364], ["Se", "2a", 0.6058, 0.053, 0.1946], ["Se", "2a", 0.7304, 0.2618, 0.9534], ["Se", "2a", 0.958, 0.2732, 0.4354]], "relaxed_in": "r²SCAN+rVV10", "starting_structure": "a guess, made by putting other elements into another crystal's structure, and relaxing or resizing it with learned potentials"}, "ground_state": {"method": "r²SCAN+rVV10", "program": "our DFT code", "energy_above_hull_meV_per_atom": 0, "magnetic_order": "none"}, "notes_on_the_results": {"notes": ["Charges from +1 to −1 were calculated, in a supercell of 48 atoms whose images lie 10.1 Å apart. There, at one mean-value k-point, away from Γ, VASP relaxed eleven defect structures with PBEsol, and then, with r²SCAN+rVV10, the best at each charge that the defect held. A relaxation stops, often at its first step in the second functional, once it is predicted to gain under 4 meV more in the first or 8 meV in the second, and that gain is counted. One that runs out of steps may have up to 50 meV left. The size correction (after Kumagai and Oba) uses a static permittivity of 7.3 to 19.4 by axis. Of three sites it is on the one that is lowest at a charge of −1, by 0.05 and 0.06 eV in PBEsol. Its other charges were started only there, and on another site its levels may differ. Of the four sites that Al has, only three were calculated.", "Aligned by the mean electrostatic potential, HSE06's valence-band top lies 0.26 eV below r²SCAN+rVV10's, and its conduction-band bottom 0.16 eV above r²SCAN+rVV10's, whose gap is 2.79 eV with the supercell's settings. These values leave out spin–orbit coupling, which narrows the ground state's gap by 0.07 eV. Unless it is said below, a deep level stays put while those edges move, so its depth changes by that edge's shift.", "The level (+1/0) isn't settled, since if the localised hole comes out too deep, it comes out too near the valence band. The crossing (+1/−1) doesn't depend on that, and lies 0.48 eV above the valence-band top. At the level (0/−1) the hole is localised on and around one Sn (one with 4 Se neighbours). Its energy is taken from the orbital that it empties, in the distorted cell with that orbital filled, since r²SCAN would spread it out, and moves with the valence-band top from r²SCAN to HSE06. In our tests holes that spread this far over their neighbours came out 0.2 to 0.3 eV too deep in a cell of the usual size.", "At a charge of −1, it has 4 Se at 2.51 to 2.56 Å, where Al had 4 Se at 2.36 to 2.43 Å. At a charge of +1, it has 4 Se at 2.50 to 2.63 Å, where Al had 4 Se at 2.36 to 2.43 Å, and one Sn atom has moved 0.9 Å off its site. At a charge of 0 the defect has the localised hole. 36% of its orbital is on one Sn, with 43% in all on three Se nearby. The Sn's 4 bonds to Se, of 2.74 to 3.21 Å, shorten by between 0.11 and 0.27 Å. The Sn moves 0.39 Å relative to those neighbours.", "The following capture's numbers are only for information, and aren't settled, since the carrier is loosely trapped, and in GaN such a one's emission came out 0.8 eV too low. At a charge of 0 the defect can capture an electron from the conduction-band bottom, which frees 2.48 eV. The atoms then move, by 7.3 amu^½ Å in mass-weighted distance, and give 0.60 eV to phonons, so the emission peaks at 1.88 eV. Of that relaxation, 0.13 eV is the correction for the cell's size, mostly for the ions' polarisation beyond it. The motion and its forces are only those within the cell. By the forces that set off that motion, the phonons' mean energy is 22 meV, and so the Huang–Rhys factor is 27. That makes the band 0.27 eV wide at half its height in the cold, and 0.43 eV at 300 K. The two states' parabolas cross 1.5 eV up, which is the classical barrier to capture without light. Any error in HSE06's gap passes into these energies.", "By this method a hole also traps itself in the perfect crystal, by perhaps 0.23 eV, so no more than the rest of its depth binds it to the defect.", "These numbers aren't settled, and are only for information. Counted from the valence-band top, the runs put the level (+1/0) at 0.23 eV.", "With the Fermi level less than 1.34 eV below the conduction-band bottom its energy is below zero, so it would form until it had pushed the Fermi level back.", "The charge 0 is stable by only 0.25 eV, which is within this method's error, so it may not be stable at all. This Mg has no valence electron left to give once the defect's charge is −1, so at +1 the further holes are on the host's atoms. Only the nearest neighbours are listed, so longer bonds may be left out. HSE06 often makes so wide a gap too narrow, by a few tenths of an eV or, in the widest, by over 2 eV, so levels may lie further from one edge or both than is given, and one just inside the true gap may be missed. The edges' error also passes into the formation energies of charged states, and of those with a shallow or localised carrier."]}, "run_times": {"this_property": ["Our DFT code, r²SCAN single point (24 atoms, 18 k-points): 26 s on 4 vCPUs (AMD EPYC).", "Our DFT code, r²SCAN single point (24 atoms, 72 k-points): 26 s on 16 vCPUs (AMD EPYC).", "Our DFT code, r²SCAN single point with band energies, 5 runs (24 atoms): from 15 s (18 k-points, bands at 8 k-points) to 51 s (18 k-points, bands at 69 k-points) on 16 vCPUs (AMD EPYC), summing to 2.4 min.", "Our DFT code, HSE06 single point with band energies (24 atoms, 18 k-points, bands at 5 k-points): 4.8 min on 32 vCPUs (AMD EPYC).", "Our DFT code, r²SCAN DFPT Γ-point phonons, permittivity and Born charges with their ground state (24 atoms, 18 k-points, further k-points of its own for the field's response): 2.7 min on 16 vCPUs (AMD EPYC).", "Our DFT code, r²SCAN DFPT Γ-point phonons with their ground state (24 atoms, 60 k-points): 3.5 min on 16 vCPUs (AMD EPYC).", "pydefect, finite-size charge corrections, 18 runs: 2 to 3 s each on 4 vCPUs, summing to 39 s.", "Its runs, timed or not, include those on the perfect crystal, and any on an element, but not those behind its hull of competing phases."]}}